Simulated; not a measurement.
{"title": "The resistivity that dilute Ta adds to RuAl", "method": "Plane-wave PAW DFT in our DFT code, at 570 eV with a Fermi–Dirac smearing of 0.1 eV. In a small cell of 64 sites, r²SCAN relaxed each defect from one or more shaken starts with no symmetry, and the lowest end was searched for lower electronic and magnetic states in each functional but LAK, which is run without spin, and only where r²SCAN finds no moment. A moment that gains under 0.01 eV is dropped. That form, and up to two within 0.2 eV of it, were then relaxed with their symmetry held in a large cell of 216 sites at the crystal's own lattice, which chose between them. The resistivity is that of a lone defect in the infinite metal, to all orders in the large cell's self-consistent potential (on 4×4×4 k-points), and is averaged over its equivalent sites and orientations. One at.% is one defect for each 100 of the crystal's atoms. PBEsol, RPBE and LAK take the same structure, scaled to their own volume of the crystal. It's the cold, dilute limit, with no phonons, clusters or Kondo effect, and with no spin–orbit coupling unless that is named.", "our tests": "In our r²SCAN tests on about ten symmetric defects in six good metals, a denser mesh or a smearing of 0.04 eV changed the resistivity by at most 2%, and a cell of half the size by at most 4% (or 5% for one very weak scatterer). On 28 impurities' places, about twice as many fresh starts of the same kinds found nothing lower by more than about 0.01 eV, but other kinds of start often did. The functionals' spread is no bound on the error. Where H, B, C, N, O, F, P, S, Cl or Ar stands for a host atom, it was also searched from farther off that site. That found a lower form or pair at about one site in five, as their records say. Other guests had that search only in a few roomy hosts. About 600 of the searched sites also had a wider search in VASP, which led to a still lower form or pair at about 4% of them, so some of the rest probably have one too.", "lab check": "This method passed its lab check on elemental metals. The main method differed from the measured residual resistivities of 67 solutes and vacancies, in 12 elemental metals, by 30% on average, where our limit for passing is 35%. The 6 vacancies were off by a factor of 1.6 on average (5 too high), and the 12 solutes in cobalt by a factor of 1.6 on average (11 too low). The worst was a magnetic solute, too low by a factor of 4.9 in r²SCAN, but within a quarter in three other functionals. The main method differed from 6 less certain values, among them Ru's only two, by a factor of 2.3 on average. We found no measurement for Rh, Ir or a compound.", "host": {"formula": "RuAl", "structure": "CsCl type", "space group": "Pm-3m (221)", "a, b and c in r²SCAN, Å": [2.984, 2.984, 2.984]}, "defects": [{"defect": "Ta on the Ru site", "the added resistivity in the dilute limit, in µΩ·cm per at.%, as a mean over directions": {"r²SCAN": 7.34, "PBEsol": 7.73, "RPBE": 7.72, "LAK": 7.26}, "the methods' range, as % of their mean": 6, "that resistivity from the small cell, in r²SCAN": {"relaxed": 5.78, "with the host's atoms left on their sites": 4.1, "relaxed, with spin–orbit coupling": 6.25}, "the relaxed defect, in r²SCAN": {"nearest atoms' distances from it, Å (and those of their sites in the perfect crystal)": ["8 Al at 2.77 (2.58)", "6 Ru at 2.83 (2.98)"], "largest move of a host atom, Å": 0.19, "swelling of the crystal at a fixed number of sites, Å³, from the stress": 7.3, "Bader charge, e": 0.79, "host atoms' median Bader charges, e": {"Ru": -2.12, "Al": 2.12}}, "search": {"starts": 1}, "doubts": ["Some of these results are doubtful; see the notes after them."], "notes_on_the_results": {"doubts": ["The small cell's value is 21% lower, so the large one's may not have converged.", "In r²SCAN it lies 1.1 eV above two separate defects, Ta on the Al site and Al on the Ru site, so it's probably only metastable against parting into those."]}}, {"defect": "Ta on the Al site", "the added resistivity in the dilute limit, in µΩ·cm per at.%, as a mean over directions": {"r²SCAN": 3.86, "PBEsol": 3.85, "RPBE": 3.83, "LAK": 3.83}, "the methods' range, as % of their mean": 1, "that resistivity from the small cell, in r²SCAN": {"relaxed": 3.82, "with the host's atoms left on their sites": 3.83, "relaxed, with spin–orbit coupling": 4.0}, "the relaxed defect, in r²SCAN": {"nearest atoms' distances from it, Å (and those of their sites in the perfect crystal)": ["8 Ru at 2.62 (2.58)", "6 Al at 3.00 (2.98)"], "largest move of a host atom, Å": 0.04, "swelling of the crystal at a fixed number of sites, Å³, from the stress": 5.4, "Bader charge, e": 1.43, "host atoms' median Bader charges, e": {"Ru": -2.12, "Al": 2.12}}, "search": {"starts": 1}}], "where it sits": {"about": "Each place's energy over the lowest one's, in eV, with any host atom that it replaces returned to the crystal. Vibrations are left out, and this doesn't say how much dissolves. The energies depend on the host's chemical potentials, and are given at the two outer bounds, where one of its own point defects costs nothing. A compound that forms a second phase first can stop an eV or more short of either. A functional is left out if those defects lack it, or if in it they would form by themselves. A place that is lowest at both bounds is lowest at any composition, and otherwise these don't settle it.", "at the bound that is rich in Ru": {"on the Ru site": {"r²SCAN": 3.0, "PBEsol": 3.26, "RPBE": 3.03}, "on the Al site": {"r²SCAN": 0.0, "PBEsol": 0.0, "RPBE": 0.0}}, "at the bound that is rich in Al": {"on the Ru site": {"r²SCAN": 1.1, "PBEsol": 0.99, "RPBE": 0.95}, "on the Al site": {"r²SCAN": 0.0, "PBEsol": 0.0, "RPBE": 0.0}}, "halfway between those": {"on the Ru site": {"r²SCAN": 2.05, "PBEsol": 2.12, "RPBE": 1.99}, "on the Al site": {"r²SCAN": 0.0, "PBEsol": 0.0, "RPBE": 0.0}}}, "series": ["The resistivity of Ta in place of an atom in conductors for wiring", "The resistivity of foreign atoms on the Ru site of RuAl", "The resistivity of foreign atoms on the Al site of RuAl"], "structures, in r²SCAN": {"crystal": {"primitive vectors, Å": [[2.9836, 0.0, 0.0], [0.0, 2.9836, 0.0], [0.0, 0.0, 2.9836]], "atoms, Å": ["Ru 0 0 0", "Al 1.4918 1.4918 1.4918"], "supercell, in primitive vectors": [[3, 3, 3], [-3, 3, -3], [-3, -3, 3]]}, "Ta on the Ru site": {"place in the crystal, Å": [0.0, 0.0, 0.0], "nearest atoms, from there": ["Ta 0 0 0", "Al 1.6 -1.6 -1.6", "Al -1.6 1.6 1.6", "Al 1.6 1.6 1.6", "Al 1.6 1.6 -1.6", "Al 1.6 -1.6 1.6", "Al -1.6 -1.6 -1.6", "Al -1.6 -1.6 1.6", "Al -1.6 1.6 -1.6", "Ru 2.827 0 0", "Ru -2.827 0 0", "Ru 0 0 2.827", "Ru 0 0 -2.827", "Ru 0 2.827 0", "Ru 0 -2.827 0", "Ru 0 2.999 -2.999", "Ru 0 -2.999 2.999", "Ru 0 -2.999 -2.999", "Ru 2.999 2.999 0", "Ru 2.999 -2.999 0", "Ru 2.999 0 2.999", "Ru 2.999 0 -2.999", "Ru -2.999 0 2.999", "Ru -2.999 2.999 0", "Ru 0 2.999 2.999", "Ru -2.999 -2.999 0", "Ru -2.999 0 -2.999"]}, "Ta on the Al site": {"place in the crystal, Å": [1.492, 1.492, 1.492], "nearest atoms, from there": ["Ta 0 0 0", "Ru 1.515 -1.515 -1.515", "Ru 1.515 1.515 -1.515", "Ru 1.515 -1.515 1.515", "Ru -1.515 -1.515 -1.515", "Ru -1.515 -1.515 1.515", "Ru -1.515 1.515 -1.515", "Ru -1.515 1.515 1.515", "Ru 1.515 1.515 1.515", "Al 2.996 0 0", "Al -2.996 0 0", "Al 0 0 2.996", "Al 0 0 -2.996", "Al 0 2.996 0", "Al 0 -2.996 0", "Al 0 2.996 -2.996", "Al 0 -2.996 2.996", "Al 0 -2.996 -2.996", "Al 2.996 2.996 0", "Al 2.996 -2.996 0", "Al 2.996 0 2.996", "Al 2.996 0 -2.996", "Al -2.996 0 2.996", "Al -2.996 2.996 0", "Al 0 2.996 2.996", "Al -2.996 -2.996 0", "Al -2.996 0 -2.996"]}}, "run_times": ["r²SCAN relaxation of the perfect crystal in our DFT code (2 atoms): 7 s on 8 vCPUs (AMD EPYC).", "r²SCAN relaxations from several starts, without symmetry, in our DFT code, 2 runs (64 atoms): 881 to 1,055 s each on 16 vCPUs (Intel Xeon).", "r²SCAN search for lower electronic states in our DFT code, 2 runs (64 atoms): 215 s each on 16 vCPUs (AMD EPYC).", "PBEsol stresses of the perfect crystal, for its volume, in our DFT code (2 atoms): 9 s on 8 vCPUs (AMD EPYC).", "PBEsol search for lower electronic states in our DFT code, 2 runs (64 atoms): 73 to 103 s each on 16 vCPUs (AMD EPYC, Intel Xeon).", "RPBE stresses of the perfect crystal, for its volume, in our DFT code (2 atoms): 11 s on 8 vCPUs (AMD EPYC).", "RPBE search for lower electronic states in our DFT code, 2 runs (64 atoms): 81 to 192 s each on 16 vCPUs (AMD EPYC, Intel Xeon).", "r²SCAN relaxation in our DFT code, 2 runs (216 atoms): 64 to 93 s each on 16 vCPUs (AMD EPYC).", "r²SCAN residual resistivity in our DFT code, 6 runs (64 to 216 atoms): 34 to 638 s each on 16 vCPUs (AMD EPYC, Intel Xeon).", "PBEsol residual resistivity in our DFT code, 2 runs (216 atoms): 318 to 495 s each on 16 vCPUs (Intel Xeon, Intel Xeon Platinum 8488C).", "RPBE residual resistivity in our DFT code, 2 runs (216 atoms): 169 to 215 s each on 16 vCPUs (AMD EPYC).", "LAK stresses of the perfect crystal, for its volume, in our DFT code (2 atoms): 10 s on 8 vCPUs (AMD EPYC).", "LAK residual resistivity in our DFT code, 2 runs (216 atoms): 204 to 206 s each on 16 vCPUs (AMD EPYC).", "r²SCAN+SOC residual resistivity in our DFT code, 2 runs (64 atoms): 193 to 281 s each on 16 vCPUs (AMD EPYC, Intel Xeon).", "r²SCAN single point on the perfect supercell in our DFT code, 2 runs (64 to 216 atoms): 7 to 30 s each on 16 vCPUs (AMD EPYC).", "PBEsol single point on the perfect supercell in our DFT code (216 atoms): 22 s on 16 vCPUs (AMD EPYC).", "RPBE single point on the perfect supercell in our DFT code (216 atoms): 27 s on 16 vCPUs (AMD EPYC).", "r²SCAN stresses of the perfect crystal, for its volume, in our DFT code (2 atoms): 10 s on 8 vCPUs (AMD EPYC)."]}